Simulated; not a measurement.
{"step": "cyclo[C(CC)CCC(CH)CHCH]* + O* → cyclo[C(C)CCC(CC)CHCH]* + OH*", "face": "Ru(10-15)", "about": "Part of a network of reactions for the thermal atomic layer deposition of Ru on itself. The slab was cut from the crystal at rev-vdW-DF2's lattice (a = 2.711, c = 4.276 Å), and is 7.2 Å thick, with its lowest 50% of atoms held. It has narrow (0001) terraces, between steps of both close-packed sorts. In rev-vdW-DF2's tests of this slab with Cl, CO and an adatom, a finer k-mesh than the energies' moved an energy of adsorption by up to 0.01 eV (0.6%), a wider cell (where the site was the same) by 0.01 eV (0.6%), and more held layers by 0.13 eV (7.0%), where the percentages are of those energies' mean size.", "method": "Plane-wave PAW DFT in our DFT code. rev-vdW-DF2 made the structures and vibrations, from starts that learned potentials proposed, and r²SCAN+rVV10, optB88-vdW and RPBE are single points on those structures. optB88-vdW is close kin to rev-vdW-DF2, so their agreement shows little, and RPBE has no dispersion, so it binds large fragments too weakly. A star marks what is adsorbed. Each fragment is alone in its cell on a clean face, where a film that grows is crowded and rough. Energies are electronic, with no zero-point energy unless they say so. The slab is Ru100, with its lowest 50 atoms held, in a cell of 1.69 nm² by 25 Å, with a dipole correction. Its k-mesh is 2×2 shifted for structures and 2×2 shifted for energies, which are extrapolated from a Gaussian smearing of 0.2 eV. Each energy had a search for lower electronic states. rev-vdW-DF2's also tested for a magnet, and the other methods have spin only where it found one. Wavenumbers are with the slab held still, so by the reduced mass the stretch of a bond to one of its atoms is too low, by up to about half where that atom is much the lighter. Reactants and products are each at their lowest found, and apart, from runs that aren't among those timed here. Atoms count as bonded within 1.22 times the sum of their covalent radii plus 0.1 Å, and hollows of different stacking aren't told apart.", "search": "The learned potential PET-MAD began 18 scans and 40 guesses with the bonds half made, and refined the lowest, which it also tried at 24 other places. Another learned potential climbed from 32 copies of the lowest tops. DFT tried 3 of the lowest paths, and a lower one may exist. Moves between sites and conformers are taken to be faster than the step. One calculator jumped between all these structures, which is the likely cause of any warning on its trajectory's energy.", "known_errors": ["Against 15 barriers of small molecules on Ru, Rh, Ir and NiAl, derived from measurements (three are those of functionals that match molecular beams, one of them RPBE), the mean absolute error was 0.41 eV (46% of the mean size) in rev-vdW-DF2, 0.50 (55%) in r²SCAN+rVV10, 0.35 (39%) in optB88-vdW and 0.16 (18%) in RPBE. On average rev-vdW-DF2 put the 7 from the gas 0.56 eV (77%) too low, the 5 splittings on the surface 0.29 eV (31%) too low and the 3 recombinations 0.28 eV (22%) too high. In rev-vdW-DF2, 29 differences between them of over 0.2 eV (0.87 on average) were 58% off, and 86% had the right sign. So rev-vdW-DF2 missed our pass mark (0.2 eV and 25%, with differences under 50% off and 85% right in sign). RPBE met it. Trends between faces are barely tested. No measured case had a halogen, a precursor or a large ligand, or was on Mo or a silicide.", "A random 162 steps were searched again on PET-MAD alone, about three times as hard and from another seed. In rev-vdW-DF2 its top was over 0.1 eV lower (about 14% of a typical barrier) in 24, and that much higher in 11. Only 10 of the lower ones were converged saddles that lead to the products, and those were at most 0.5 eV lower.", "As a test of the program alone, VASP made r²SCAN+rVV10 single points on the same structures for 1099 steps of smaller fragments without spin. Its barriers differed from our DFT code's by a mean 0.004 eV (0.6% of their mean size), and by at most 0.03."], "outcome": "The top is a saddle that was converged on DFT's forces, with a negative curvature along its mode. DFT relaxations from its two sides gave the structures before and after it. Those could stop at 0.05 eV/Å, so either may be a shelf and no true minimum.", "top_above_the_reactants_eV": {"rev-vdW-DF2": 1.77, "r²SCAN+rVV10": 1.88, "optB88-vdW": 1.8, "RPBE": 1.75, "range": "0.13 eV, 7% of their mean size (0.11 eV without RPBE)"}, "reaction_energy_eV": {"rev-vdW-DF2": 0.57, "r²SCAN+rVV10": 0.54, "optB88-vdW": 0.59, "RPBE": 0.53, "range": "0.06 eV, 11% of their mean size (0.05 eV without RPBE)", "signs": "agree"}, "rates": {"about": "By transition-state theory, at kT/h over the highest in free energy of the top and the two sides, with no tunnelling, diffusion or count of equivalent paths. Where two fragments meet, a constant is per site, and is to be multiplied by both coverages. The adsorbate's atoms vibrate harmonically on a rigid slab, with imaginary modes and those under 50 cm⁻¹ raised to that, which understates the entropy of what is loosely bound.", "°C": [200, 300, 400], "forward": {"rev-vdW-DF2_zero_point_change_to_the_top_eV": -0.15, "rev-vdW-DF2_prefactor_over_the_top_at_300_°C_per_s": "1.5e+13", "log10_rate_constant_per_s": {"rev-vdW-DF2": [-4.2, -1.1, 1.1], "r²SCAN+rVV10": [-5.3, -2.0, 0.3], "optB88-vdW": [-4.5, -1.4, 0.8], "RPBE": [-4.0, -0.9, 1.2], "range": [1.3, 1.1, 0.9], "range_without_RPBE": [1.1, 0.9, 0.8]}}, "backward": {"rev-vdW-DF2_zero_point_change_to_the_top_eV": -0.15, "rev-vdW-DF2_prefactor_over_the_top_at_300_°C_per_s": "3.4e+12", "log10_rate_constant_per_s": {"rev-vdW-DF2": [1.3, 3.3, 4.7], "r²SCAN+rVV10": [-0.2, 2.1, 3.6], "optB88-vdW": [1.2, 3.2, 4.6], "RPBE": [1.1, 3.1, 4.5], "range": [1.5, 1.2, 1.1], "range_without_RPBE": [1.5, 1.2, 1.1]}}}, "in_rev-vdW-DF2": {"apart": {"cyclo[C(CC)CCC(CH)CHCH]*": "C to 3 Ru; C to 2 Ru (×4); C to 1 Ru (×2)", "O*": "O to 2 Ru", "cyclo[C(C)CCC(CC)CHCH]*": "C to 3 Ru; C to 2 Ru (×4); C to 1 Ru (×3)", "OH*": "O to 2 Ru"}, "along_the_path": {"before": {"eV_against_the_top_on_the_structures_mesh": -1.0, "parting_C7–H8_Å": 1.1, "forming_H8–O13_Å": 2.84, "bonded": "C to 3 Ru; C to 2 Ru (×4); C to 1 Ru (×3); O to 1 Ru"}, "top": {"eV_against_the_top_on_the_structures_mesh": 0.0, "parting_C7–H8_Å": 1.43, "forming_H8–O13_Å": 1.22, "bonded": "C to 3 Ru; C to 2 Ru (×4); C to 1 Ru (×2); O to 1 Ru"}, "after": {"eV_against_the_top_on_the_structures_mesh": -1.11, "parting_C7–H8_Å": 4.8, "forming_H8–O13_Å": 0.98, "bonded": "C to 3 Ru; C to 2 Ru (×4); C to 1 Ru (×3); O to 2 Ru"}}, "at_the_top": {"bonds_to_the_slab_Å": {"C1–Ru(s)": [2.02, 2.06, 2.12], "C2–Ru(s)": [2.04, 2.28], "C4–Ru(s)": [2.02, 2.29], "C5–Ru(s)": [2.08, 2.17], "C7–Ru(s)": [2.01, 2.1], "C9–Ru(s)": [2.21], "C11–Ru(s)": [2.41], "O13–Ru(s)": [1.83]}, "own_bonds_Å": {"C1–C2": 1.41, "C2–C3": 1.46, "C3–C4": 1.46, "C4–C5": 1.42, "C5–C6": 1.45, "C6–C7": 1.44, "C6–C9": 1.46, "C3–C11": 1.45, "C9–C11": 1.44, "H8–O13": 1.22}, "bader_charge_e": -2.33, "bader_charges_e": {"C1": -0.46, "C2": -0.3, "C3": -0.0, "C4": -0.28, "C5": -0.26, "C6": -0.02, "C7": -0.48, "C9": -0.13, "C11": -0.12, "O13": -0.86}, "work_function_eV": {"clean": 4.87, "with_it": 4.84}, "d_band_centre_of_the_bonded_atoms_when_clean_eV": -1.46, "largest_move_of_a_slab_atom_Å": 0.16, "wavenumbers_cm-1": "1551i 112 153 219 248 273 304 326 359 438 443 455 473 482 527 542 560 597 634 650 668 752 758 823 838 960 978 1026 1053 1171 1182 1214 1247 1265 1283 1350 1364 3061 3071", "structure_Å": "C1 0.00 0.00 0.02; C2 0.32 1.23 0.65; C3 -0.51 2.35 1.07; C4 -1.83 2.55 0.49; C5 -2.51 3.80 0.54; C6 -1.86 4.97 1.09; C7 -2.34 6.25 0.65; H8 -2.68 7.48 1.29; C9 -0.62 4.75 1.83; H10 -0.28 5.51 2.54; C11 0.04 3.47 1.80; H12 0.90 3.31 2.46; O13 -2.67 8.69 1.45; Ru(s) -0.32 1.40 -1.54; Ru(s) 1.00 -1.02 -1.45; Ru(s) -1.67 -0.92 -0.64; Ru(s) 1.76 2.47 -0.11; Ru(s) -1.64 3.75 -1.45; Ru(s) -3.01 1.44 -0.71; Ru(s) -4.22 3.85 -0.65; Ru(s) -2.94 6.19 -1.36; Ru(s) -0.81 7.25 -0.17; Ru(s) 0.50 4.94 -0.06; Ru(s) -2.19 9.60 -0.06"}}, "notes": ["Whatever has over nine atoms other than H is in a wider cell than the rest. Each energy is taken against its own cell's clean slab."], "run_times": ["a search for a fragment's poses with the learned potential PET-MAD (112 atoms): 707 s on 16 vCPUs (AMD EPYC).", "a search for a step's saddles with the learned potential PET-MAD (113 atoms): 1,888 s on 16 vCPUs (Intel Xeon).", "rev-vdW-DF2 search for a saddle and its ends in our DFT code, with the learned potential PET-MAD choosing the steps, 2 runs (113 atoms): 1,761 to 2,287 s each on 16 vCPUs (AMD EPYC, Intel Xeon).", "rev-vdW-DF2 relaxation of a slab in our DFT code (100 atoms): 60 s on 16 vCPUs (AMD EPYC).", "rev-vdW-DF2 single point on a slab in our DFT code, with a search for lower electronic states, 3 runs (100 to 113 atoms): 44 to 1,994 s each on 16 vCPUs (AMD EPYC, Intel Xeon).", "r²SCAN+rVV10 single point on a slab in our DFT code, with a search for lower electronic states, 2 runs (100 to 113 atoms): 226 to 284 s each on 16 vCPUs (AMD EPYC).", "optB88-vdW single point on a slab in our DFT code, with a search for lower electronic states, 2 runs (100 to 113 atoms): 54 to 94 s each on 16 vCPUs (AMD EPYC, Intel Xeon).", "RPBE single point on a slab in our DFT code, with a search for lower electronic states, 2 runs (100 to 113 atoms): 59 to 180 s each on 16 vCPUs (Intel Xeon).", "searches for saddles and their ends with a learned potential, and not DFT (113 atoms): 11 s on one shared H100.", "rev-vdW-DF2 force constants of an adsorbate by finite differences in our DFT code, 3 runs (113 atoms): 1,100 to 1,371 s each on 16 vCPUs (AMD EPYC, Intel Xeon)."]}